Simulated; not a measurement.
{"formula": "GaTi4N3", "space_group": "P6_3/mmc", "property": "phonon-limited electrical resistivity", "method": {"name": "Harmonic phonons and their coupling to the electrons by linear response in r²SCAN, without spin–orbit coupling, and then the Boltzmann equation, whose result our own script scales to the converged plasma energy", "program": "dft", "known_error": "In our tests it gave 0.35 to 1.6 times the measured resistivities of 37 compounds, and typically 0.85 times."}, "notes": ["The mesh of phonons stands for a supercell 12 Å wide. The electrons' smearing of 0.4 eV, with which the phonons were calculated, can hide a weak charge-density wave. For the sums over the Fermi surface, the phonons and their coupling were interpolated onto a much denser mesh.", "The resistivity that is given without an axis is the inverse of the conductivity's mean over directions, the mean free path is a mean too, and the plasma energy a root mean square.", "In our tests on 20 superconductors, λ in r²SCAN was typically 1.5 times the value inferred from experiment."], "caution": "Some of these results are doubtful; see the notes after them.", "values": {"resistivity_300K_microohm_cm": 49, "resistivity_by_axis_300K_microohm_cm": {"a": 49, "c": 50}, "resistivity_rise_300K_percent_per_K": 0.45, "resistivity_77K_microohm_cm": 3.3, "resistivity_of_8nm_wire_along_best_of_three_axes_300K_microohm_cm": 100, "current_weighted_mean_free_path_300K_nm": 11, "drude_lifetime_300K_fs": 36, "electronic_thermal_conductivity_by_wiedemann_franz_300K_W_per_m_K": 15, "plasma_energy_eV": 1.7, "plasma_energy_by_axis_eV": {"a": 1.6, "c": 1.7}, "root_mean_square_fermi_speed_1e6_m_per_s": 0.29, "states_of_both_spins_at_fermi_level_per_eV_per_atom": 0.14, "electron_phonon_coupling_lambda": 0.13, "transport_electron_phonon_coupling": 0.14, "phonon_energy_below_which_half_of_the_transport_coupling_lies_meV": 33, "phonon_energy_below_which_half_of_the_resistivity_at_77K_lies_meV": 26}, "structure": {"cell": {"a": 2.988, "c": 23.089}, "sites": [["Ga", "2c", "1/3", "2/3", 0.25], ["Ti", "4e", 0, 0, 0.156], ["Ti", "4f", "1/3", "2/3", 0.0545], ["N", "2a", 0, 0, 0], ["N", "4f", "1/3", "2/3", 0.6066]], "relaxed_in": "r²SCAN", "starting_structure": "a calculated one, made by putting other elements into a structure from the Materials Project or the Crystallography Open Database and relaxing it with the learned potential PET-OMat"}, "ground_state": {"method": "r²SCAN", "program": "dft", "energy_above_hull_meV_per_atom": 0, "magnetic_order": "none"}, "notes_on_the_results": {"notes": ["The ground state is a semimetal, whose bands overlap by under 0.5 eV, so the values depend strongly on where the functional puts the bands' edges. Two such crystals that we compared with measurements got only about a third of their measured resistivities.", "The density of states is averaged over much less than 0.1 eV, and a mean over that range differs from it.", "In μΩ cm, the resistivity is 1207 times the transport coupling, λ_tr, over the square of the plasma energy in eV, times 0.82 for how fully 300 K excites the phonons, and times 0.99 for the rest: the current favours the states that scatter least, and the bands change within kT of the Fermi level. The rise with temperature and the value at 77 K are by Ziman's formula, which at 77 K lay 10 to 80% above the full Boltzmann equation in our tests.", "The wire is a square one along a, the best of three directions at right angles, whose walls scatter every electron diffusely. Wires in other directions may differ: in our two tests on cubic metals, they gave up to 7% more in NiAl, and about twice as much in ReO₃.", "The mean free path isn't scaled to the converged plasma energy, and its convergence with the mesh for the Fermi surface wasn't checked. With an eighth of the points on the mesh for the Fermi surface, the resistivity comes out within 1%, and the wire's differs by under 1%. The density of states on the mesh for the Fermi surface is 4% below the converged one, so λ is probably about as much too low. The figure that is given for the states at the Fermi level is the converged one, and not the mesh's. The phonons' own mesh wasn't refined. At q = (0, 0, 0.5) and q = (0.5, 0, 0.5) in the reciprocal axes of the cell that is given, where a distortion would double the primitive cell, the phonons are merely interpolated, so an instability there could be missed.", "The remaining notes are on the crystal's structure and ground state.", "The ground state's bands, in r²SCAN, touch or overlap only slightly, and that functional can close a real gap."]}, "run_times": {"this_property": ["r²SCAN single point (16 atoms, 64 k-points): 15 s on 4 vCPUs (Intel Xeon).", "r²SCAN single point (16 atoms, 867 k-points): 11 s on 16 vCPUs (Intel Xeon).", "r²SCAN relaxation (16 atoms, 294 k-points, 3 steps): 9 s on 16 vCPUs (Intel Xeon).", "r²SCAN DFPT electron–phonon coupling with its ground state, Boltzmann resistivity and Eliashberg equations (16 atoms, 432 k-points, 16-point q-mesh, 8,192-point fine k- and q-mesh): 1.8 h on 60 vCPUs (Intel Xeon).", "Together these used 109 vCPU-hours."]}}